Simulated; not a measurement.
{"formula": "C6H4S4", "space_group": "P2_1/c", "property": "band gap", "method": {"name": "HSE06, without phonons or spin–orbit coupling, but for the values that name the coupling", "program": "dft", "known_error": ""}, "values": {"band_gap_eV": 2.16, "gap_type": "direct", "valence_top_at": "Γ", "conduction_bottom_at": "Γ", "least_direct_gap_eV": 2.16, "band_gap_with_spin_orbit_eV": 2.16}, "structure": {"cell": {"a": 13.692, "b": 3.867, "c": 17.972, "beta": 127.54}, "sites": [["C", "4e", 0.0015, 0.0752, 0.4667], ["C", "4e", 0.0553, 0.668, 0.6872], ["C", "4e", 0.0675, 0.1441, 0.8739], ["C", "4e", 0.4211, 0.1683, 0.3053], ["C", "4e", 0.456, 0.6455, 0.1402], ["C", "4e", 0.4962, 0.4244, 0.4644], ["H", "4e", 0.1104, 0.5762, 0.759], ["H", "4e", 0.1256, 0.0338, 0.8582], ["H", "4e", 0.359, 0.0782, 0.2335], ["H", "4e", 0.4045, 0.5368, 0.1622], ["S", "4e", 0.1324, 0.6532, 0.1475], ["S", "4e", 0.1388, 0.2085, 0.4876], ["S", "4e", 0.3552, 0.1567, 0.8544], ["S", "4e", 0.3734, 0.7079, 0.5253]], "relaxed_in": "r²SCAN+rVV10", "starting_structure": "a measured one from the Crystallography Open Database"}, "ground_state": {"method": "r²SCAN+rVV10", "program": "dft", "energy_above_hull_meV_per_atom": 290, "band_gap_eV": 1.37, "magnetic_order": "none"}, "notes_on_the_results": {"notes": ["Spin–orbit coupling doesn't change the gap in r²SCAN on this structure, and so is taken not to change HSE06's."]}, "run_times": {"this_property": ["HSE06 single point with band energies (56 atoms, 18 k-points, bands at 8 k-points): 59 s on 32 vCPUs (Intel Xeon).", "r²SCAN single point, 2 runs (56 atoms): 6 s (18 k-points) and 21 s (60 k-points) on 16 vCPUs (Intel Xeon).", "r²SCAN single point with band energies, 2 runs (56 atoms, 18 k-points): 21 s (bands at 39 k-points) and 21 s (bands at 19 k-points) on 16 vCPUs (Intel Xeon).", "r²SCAN+SOC single point with band energies (56 atoms, 18 k-points, with a search for the band edges over many further k-points): 34 s on 16 vCPUs (Intel Xeon).", "Together these used 59 vCPU-minutes.", "Of these, the runs added for a study of the band edges with spin–orbit coupling (methods run: r²SCAN, r²SCAN+SOC) used 27 vCPU-minutes.", "A calculation may also rest on runs that weren't added for it."]}}